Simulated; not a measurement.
{"formula": "TiV6Cr2", "space_group": "C2/m", "property": "magnetic ground state among collinear orders", "method": {"name": "r²SCAN", "program": "dft", "known_error": "On metals of V to Ni other than oxides and halides in our tests, it told rightly whether a magnet has a net moment or is an antiferromagnet in 82 of 96, made strong magnets' net moments 14% too large on average, and gave moments to 13 of 22 that have no magnetic order. Its competing phases and elements may have used any of our builds. Put on one zero, their energies agreed within 0.13 meV per atom in nine of ten, but about one magnetic run in fifty ended in another state."}, "notes": ["The moments are spins alone, and a site's is that within a sphere whose radius is about 0.4 of its atom's shortest bond.", "A label such as V1 counts that element's sites, in the structure's order.", "The polarisation is averaged over about 0.1 eV.", "Moments that are too large can reverse the polarisation's sign, as they do in iron.", "r²SCAN puts the magnetic metals Cr, Fe and Co too low in energy beside many of their compounds, so one that has been made can seem unstable, most of all where that element is among its competing phases.", "In our tests r²SCAN made most magnetic metals' net moments too large, a few by over half. A weak moment can be several times too large, and even a large one may not be real."], "caution": "Some of these results are doubtful; see the notes after them.", "structure": {"cell": {"a": 9.454, "b": 2.958, "c": 9.019, "beta": 108.12}, "sites": [["Ti", "2a", 0, 0, 0], ["V", "4i", 0.0078, 0, 0.3331], ["V", "4i", 0.3226, 0, 0.1205], ["V", "4i", 0.3324, 0, 0.4397], ["Cr", "4i", 0.3276, 0, 0.7691]], "relaxed_in": "r²SCAN", "starting_structure": "a calculated one from the Alexandria database"}, "values": {"magnetic_order": "ferrimagnetic", "kind_of_order_is_decided_in_this_method": false, "net_moment_μB_per_formula_unit": 1.88, "magnetisation_T": 0.18, "site_moments_μB": {"Ti": 0.11, "V1": 0.41, "V2": 0.7, "V3": 0.41, "Cr": -0.92}, "spin_polarisation_at_fermi_level_percent": 4, "list_of_orders": [{"order": "the ground state's order (spins opposed in all of the Cr–V3 pairs at 2.46 Å, all of the Cr–V2 pairs at 2.47 Å, none of the V1–V3 pairs at 2.59 Å, none of the V1–V2 pairs at 2.59 Å and none of the V1–V1 pairs at 5.93 Å)", "energy_meV_per_magnetic_atom": -3.6}, {"order": "spins opposed in all of the Cr–V3 pairs at 2.46 Å, all of the Cr–V2 pairs at 2.47 Å, none of the V1–V3 pairs at 2.59 Å, all of the V1–V2 pairs at 2.59 Å and none of the V1–V1 pairs at 5.93 Å (0.3 μB on V and 0.6 μB on Cr)", "energy_meV_per_magnetic_atom": -1.4}, {"order": "spins opposed in all of the Cr–V3 pairs at 2.46 Å, all of the Cr–V2 pairs at 2.47 Å, all of the V1–V3 pairs at 2.59 Å, none of the V1–V2 pairs at 2.59 Å and none of the V1–V1 pairs at 5.93 Å (0.2 μB on V and 0.4 μB on Cr)", "energy_meV_per_magnetic_atom": -1.0}, {"order": "no moments", "energy_meV_per_magnetic_atom": 0}]}, "ground_state": {"method": "r²SCAN", "program": "dft", "energy_above_hull_meV_per_atom": 45}, "notes_on_the_results": {"notes": ["By their coarse meshes of k-points, the list's energies can be several meV off.", "The magnetic order is undecided, since the lowest states are too close to rank with confidence. One of them has opposed spins and no net moment, and the values are for another. Spins are opposed in all of the Cr–V2 pairs at 2.47 Å and in none of the V2–V2 pairs at 2.63 Å. DFT often gives a metal weak moments that the real one lacks, so this one's may not be real.", "This is the lowest state found from 61 collinear starts. The list's distances and energies, per magnetic atom, are from rougher runs with fewer k-points, on the structure relaxed from parallel spins. With the two compared states relaxed and with the full k-points, this state lies 4.6 meV per magnetic atom below the state without moments. The list leaves out further states, from −0.2 up. The atoms that count as magnetic here are 1/3 of the V and all of the Cr."]}}